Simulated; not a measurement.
{"formula": "Sr2CaNbO6", "space_group": "P2_1/c", "property": "band gap", "method": {"name": "HSE06, without phonons or spin–orbit coupling", "program": "dft", "known_error": "We have no test on such magnets, and in our tests on 44 magnetic insulators of 3d metals HSE06 missed the measured gap by 0.7 eV on average."}, "notes": ["The least direct gap is taken within one spin.", "HSE06's band edges were sought on its k-mesh, at points where the ground state's bands lie at or near their edges, and where its own levels pointed to a narrower gap. So a place that symmetry doesn't fix is usually taken from those bands, and is only rough.", "Coordinates of k are in the reciprocal axes of the conventional cell.", "The remaining notes are on the crystal's structure and ground state.", "r²SCAN can give a metal moments that are too large, or that the real one lacks, and can choose the wrong order."], "caution": "The crystal's structure or ground state is in some doubt; see the notes after the results.", "values": {"band_gap_eV": 0.37, "gap_type": "indirect, but nearly direct", "valence_top_at": "near k = (0.23, 0, −0.36)", "conduction_bottom_at": "Γ", "least_direct_gap_eV": 0.4, "least_direct_gap_at": "Γ", "sizes_of_the_largest_moments_within_atomic_spheres_μB": {"O": 0.26}}, "structure": {"cell": {"a": 5.803, "b": 5.983, "c": 10.068, "beta": 124.86}, "sites": [["Sr", "4e", 0.2311, 0.0488, 0.7458], ["Ca", "2a", 0, 0, 0], ["Nb", "2d", 0.5, 0, 0.5], ["O", "4e", 0.1828, 0.1898, 0.4565], ["O", "4e", 0.259, 0.7303, 0.4458], ["O", "4e", 0.3628, 0.0339, 0.2695]], "relaxed_in": "r²SCAN", "starting_structure": "a calculated one from the Alexandria database"}, "ground_state": {"method": "r²SCAN", "program": "dft", "energy_above_hull_meV_per_atom": 95, "band_gap_eV": 0.0, "magnetic_order": "ferromagnetic", "kind_of_order_is_decided_in_this_method": false}, "notes_on_the_results": {"notes": ["At their nearest, the two edges' k-points lie 0.27 Å⁻¹ apart.", "Both edges belong to the minority spin.", "The remaining notes are on the crystal's structure and ground state.", "The magnetic order is undecided, since the lowest states are too close to rank with confidence.", "The crystal's carriers and moments are those of holes in its anions' p bands. A functional without exact exchange spreads such holes too far, and so can a hybrid on the same symmetric structure. A real crystal would probably trap them, on single anions or in bonds between two, and not be a magnetic metal."]}, "run_times": {"this_property": ["HSE06 single point with band energies, 3 runs (20 atoms, 60 k-points, spin-polarised): from 80 s (bands at 5 k-points) to 2.3 min (bands at 11 k-points) on 16 vCPUs (AMD EPYC), summing to 5.1 min.", "PBEsol+U single point (20 atoms, 8 k-points, spin-polarised): 9 s on 4 vCPUs (AMD EPYC).", "HSE06 single point (20 atoms, 60 k-points, spin-polarised): 68 s on 16 vCPUs (AMD EPYC).", "Together these used 1.7 vCPU-hours."]}}